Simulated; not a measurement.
{"film": "amorphous In–Ga–Zn oxide (In:Ga:Zn = 3:2:1)", "defect": "one added H", "method": "Plane-wave PAW DFT in VASP 6.6.1, with the potentials In_d, Ga_d_GW, Zn, O and H, at 450 eV, in a periodic amorphous cell of about 72 metal atoms, made self-consistent at the one k-point (¼, ¼, ¼). Each run begins with a rough one in PBEsol, which in a charged cell gives a BRMIX warning, as it starts from neutral atoms. Every run is a single point at a structure that r²SCAN relaxed in our DFT code, in a cell that a learned potential had quenched. A defect's structure is a minimum from a search about one site. It needn't be the lowest there, nor its charge the stable one. The cell has one defect for about 100 O, and a uniform background cancels any charge. Its O are matched to the perfect film's by the least movement, which also names any vacant site, and a distance from the defect is from the nearest of that site and its H. r²SCAN and LAK are meta-GGAs, and HSE06 is a screened hybrid. A shift is a core electron's binding energy, as XPS sees it, less its element's mean in the perfect cell. An initial-state shift has no hole, and is that of the depth of r²SCAN's 1s level, for the metals too. A shift with the hole comes from the cost in total energy of taking an electron from one atom's O 1s, In 3d, Ga 2p or Zn 2p shell and out of the cell, while the valence electrons relax, without spin, and the atoms and the other core electrons are held. That cost less the 1s level's depth is set against its mean over eight O, or two atoms of that metal, drawn at random from the perfect cell, and the difference is added to the initial-state shift. A defect's cell is aligned with the perfect one on the levels of the half of the atoms that lie furthest from the defect. The atoms described are any hydroxyl's O, the nearest metal to any H on metal and, where electrons are trapped, the nearby metal or pair of metals whose spheres gain most s electrons in r²SCAN. Beside an H, those must also match the metals that hold the electrons in our DFT code. If that leaves no O or no metal, the most changed one is added, which is that within 4 Å whose 1s level the defect moves most, up or down. In, Ga and Zn count as bonded to O within 2.65, 2.35 and 2.5 Å, and to H within 2.45, 2.2 and 2.25, and H to O within 1.3.", "film's_making": "The film is modelled by 8 cubic, periodic and stoichiometric cells of 174 atoms, with no surface and no hydrogen of their own. A learned potential cooled each from a melt, at 10 K/ps from 1,900 to 700 K, at no pressure. r²SCAN relaxed the cells to zero pressure, though a cube keeps a shear stress of about 1 GPa, and aged them: it put a vacancy (neutral, and +2) or a proton at each O, or a hydride beside each metal atom, relaxed, undid that and relaxed again, and kept any form that was over 0.04 eV lower with no O–O or metal–metal bond. A wider search can still find lower ones. A sputtered or ALD film isn't made so, and its structure may differ.", "known_errors": "An initial-state shift can have the wrong sign beside a defect: in our first 450 or so defects, r²SCAN's hole added 0.4 to 1.0 eV at a hydroxyl, and took 0.3 to 1.0 eV from a metal with trapped electrons, 0.2 ± 0.1 from a hydride's metal and 0.1 ± 0.2 from an O beside a vacancy. Beside a charged defect that was alone, with no free carriers, the shifts would be roughly 0.2 eV higher for each positive charge and lower for each negative one, which can be 100% of them, and that isn't added. The few drawn atoms leave the zero of the shifts with a hole unsure by about 0.04 eV, or 8% of a shift of 0.5 eV. In five defects' cells, a cutoff of 600 eV or four k-points moved r²SCAN's shifts by at most 0.01 eV, or 2% of their mean size. Between gases, such shifts were within about 5% of those of PySCF with all electrons, though each metal had only two or three gases. No larger cell was tried, and no second code has repeated a film.", "lab_check": "Against hydroxyls' measured O 1s shifts in eight crystalline hydroxides and oxyhydroxides, r²SCAN's were 14% (0.16 eV) off on average, mostly too small, which passes our bar of 25%. LAK's and HSE06's were 12% off. In amorphous InGaZnO₄, ZnGa₂O₄ and ZnAl₂O₄, seven separations of O 1s from a metal's line, less the same in that metal's own oxide, were 92% (0.23 eV) off in r²SCAN, which misses that bar, though the sources themselves scatter by 0.1 to 0.3 eV. The shifts of metal–metal bonds in GaSe and InSe had the right sign and were 33% too small, but are too few for a test. No shift at a vacancy or a hydride was checked.", "series": "XPS shifts: added H atoms in amorphous In–Ga–Zn oxide (In:Ga:Zn = 3:2:1)", "cell": {"name": "cell 6, site 150", "atoms_with_no_defect": "In36 Ga24 Zn12 O102", "side_Å": 13.09, "film's_density_g/cm³": 6.15}, "charge": "−1", "hydrogen_is": "a hydroxyl", "atoms_within_4_Å_of_the_defect_or_described_below,_by_their_numbers_in_this_cell,_xyz_in_Å": "H 174: 0.00 0.00 0.00; O 106: -0.69 -0.73 0.23; O 150: 0.93 1.11 -0.30; Ga 44: -2.12 0.17 0.99; Zn 64: 2.56 0.05 -0.42; In 19: 0.43 -2.31 1.28; Ga 59: 0.25 2.10 -1.68; O 154: -0.75 0.78 -2.58; O 124: 2.25 -1.60 0.48; O 172: -1.93 1.99 0.90; Ga 46: -0.64 -1.06 -2.69; In 5: 1.65 2.36 1.36; O 115: 0.22 1.65 2.81; O 141: 1.14 -1.49 -2.68; O 105: -1.87 -0.18 2.85; O 117: 0.97 -1.29 3.01; O 148: -3.42 -0.87 0.28; O 111: -1.70 -2.42 -2.09; O 74: 0.38 -3.61 -0.51; O 86: 3.31 1.07 1.24; Ga 45: -0.16 -0.07 3.72; Zn 66: 2.81 -0.72 2.41; In 22: -2.56 -2.81 -0.22; Ga 47: -1.32 2.69 2.55; O 87: -1.50 -3.31 1.55; In 25: 2.20 -2.99 -1.40; O 163: -0.90 3.57 -1.50; In 24: 4.85 -2.22 -0.61", "about_this_form": ["In r²SCAN this form's highest filled level lies over the conduction edge or within 0.3 eV of it, so in a larger cell the band may take its electrons.", "Its H is bonded as at charge +1, and metals nearby trap the two further electrons. Except in Ga-rich films with no In, such forms nearly always lie over their site's form at +1 in HSE06, even with the Fermi level at the conduction edge."], "atoms": [{"line": "O 1s of atom 106", "is": "a hydroxyl's O", "neighbours_(and_how_many_O_each_metal_has)": "Ga at 1.86 Å (4 O), In at 2.21 Å (6 O); H at 1.027 Å", "from_the_defect_Å": 1.03, "in_the_perfect_film": "Ga at 1.85 Å (4 O), In at 2.16 Å (6 O), Ga at 2.19 Å (5 O), In at 2.42 Å (6 O)", "moved_from_there_Å": 0.52, "initial-state_shift_in_r²SCAN_eV": 0.45, "of_which_the_change_from_the_perfect_film_eV": 0.47, "shift_with_the_hole_eV": {"r²SCAN": 1.1, "LAK": 1.22, "HSE06": 1.09}}, {"line": "In 3d of atom 24", "is": "a metal with a share of the trapped electrons", "neighbours": "O at 2.13, 2.21, 2.41 and 2.52 Å; nearest metal In at 2.87 Å", "from_the_defect_Å": 5.37, "in_the_perfect_film": "O at 2.12, 2.15, 2.18, 2.27 and 2.37 Å; nearest metal Ga at 3.16 Å", "moved_from_there_Å": 0.28, "s_electrons_gained_in_r²SCAN": 0.15, "initial-state_shift_in_r²SCAN_eV": 0.42, "of_which_the_change_from_the_perfect_film_eV": -0.16, "shift_with_the_hole_eV": {"r²SCAN": -0.35, "LAK": -0.36, "HSE06": -0.46}}, {"line": "In 3d of atom 25", "is": "a metal with a share of the trapped electrons", "neighbours": "O at 2.12, 2.24, 2.25, 2.34 and 2.36 Å; nearest metal In at 2.87 Å", "from_the_defect_Å": 3.97, "in_the_perfect_film": "O at 2.11, 2.12, 2.14, 2.14, 2.21 and 2.59 Å; nearest metal Ga at 3.08 Å", "moved_from_there_Å": 0.42, "s_electrons_gained_in_r²SCAN": 0.11, "initial-state_shift_in_r²SCAN_eV": 0.18, "of_which_the_change_from_the_perfect_film_eV": -0.11, "shift_with_the_hole_eV": {"r²SCAN": -0.53, "LAK": -0.57, "HSE06": -0.63}}], "other_atoms_within_4_Å": {"columns": "the atom (and its neighbours), its distance from the defect in Å, its initial-state shift in r²SCAN, and the change in that from the perfect film, in eV", "rows": ["O 150 (InGaZn) 1.48 0.16 0.40", "Ga 44 (4 O) 2.35 0.31 0.02", "Zn 64 (4 O) 2.59 0.26 -0.05", "In 19 (6 O) 2.68 -0.42 -0.57", "Ga 59 (4 O) 2.70 0.14 0.29", "O 154 (InGa2) 2.80 0.64 0.44", "O 124 (In2Zn2, was In3Zn) 2.80 -0.50 -0.89", "O 172 (InGa2) 2.92 0.30 0.01", "Ga 46 (4 O, was 5 O) 2.97 0.23 0.17", "In 5 (5 O) 3.19 0.03 0.20", "O 115 (In2Ga2) 3.27 0.32 -0.05", "O 141 (InGa2) 3.27 0.50 -0.01", "O 105 (Ga3) 3.41 0.54 -0.14", "O 117 (InGaZn) 3.41 -0.24 -0.64", "O 148 (InGa2) 3.54 0.21 0.33", "O 111 (In2Ga, was In2Ga2) 3.62 0.03 0.18", "O 74 (In4) 3.67 -0.69 -0.09", "O 86 (In3Zn2) 3.69 -0.14 -0.04", "Ga 45 (4 O) 3.72 0.24 -0.15", "Zn 66 (5 O, was 4 O) 3.77 -0.14 -0.36", "In 22 (5 O, was 6 O) 3.81 0.10 0.19", "Ga 47 (4 O) 3.93 0.21 0.04", "O 87 (In3Zn) 3.96 0.05 0.24", "O 163 (In3Ga) 3.97 0.45 0.20"]}, "initial-state_shifts_in_r²SCAN_of_the_cell's_101_O_other_than_a_hydroxyl's": {"mean_change_from_the_perfect_film_of_the_14_within_4_Å_eV": 0.0, "greatest_eV": {"here": 0.64, "at_the_same_sites_in_the_perfect_film": 0.77}, "number_over_+0.8_eV": {"here": 0, "at_the_same_sites_in_the_perfect_film": 0}}, "rough_addition_to_the_shifts_beside_the_defect_if_it_were_alone,_with_no_background_or_free_carriers,_as_a_point_charge_in_the_film's_calculated_static_permittivity_eV": -0.19, "mean_seconds_for_one_hole_on_16_vCPUs,_with_the_last_two_starting_from_r²SCAN's_orbitals": {"the start in PBEsol": 283, "r²SCAN": 478, "LAK": 645, "HSE06": 3283}, "run_times": ["r²SCAN ground state, with core levels and field gradients, in VASP, 2 runs (174 to 175 atoms): 574 to 589 s each on 16 vCPUs (Intel Xeon).", "single points with a core hole in r²SCAN, then LAK, then HSE06, in VASP, 3 runs (175 atoms): 3,350 to 5,440 s each on 16 vCPUs (AMD EPYC).", "LAK ground state, with core levels and field gradients, in VASP (175 atoms): 909 s on 16 vCPUs (AMD EPYC).", "HSE06 ground state, with core levels and field gradients, in VASP (175 atoms): 2,930 s on 16 vCPUs (AMD EPYC)."]}